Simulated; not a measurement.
{"formula": "HfGeSe3", "space_group": "Pnma", "property": "band gap", "method": {"name": "HSE06, without phonons or spin–orbit coupling, but for the values that name the coupling", "program": "dft", "known_error": "In our tests on 150 semiconductors to which it gave 1 to 4 eV, HSE06 missed the measured gap by 0.3 eV on average, and was up to about 1 eV too narrow in ionic ones."}, "notes": ["HSE06's band edges were sought on its k-mesh, at points where the ground state's bands lie at or near their edges, and where its own levels pointed to a narrower gap. So a place that symmetry doesn't fix is usually taken from those bands, and is only rough.", "The change that spin–orbit coupling makes to the gap is from HSE06 made self-consistent with it.", "Coordinates of k are in the reciprocal axes of the conventional cell."], "structure": {"cell": {"a": 9.714, "b": 3.744, "c": 14.292}, "sites": [["Hf", "4c", 0.1556, 0.25, 0.0486], ["Ge", "4c", 0.0695, 0.25, 0.6546], ["Se", "4c", 0.0158, 0.25, 0.8875], ["Se", "4c", 0.1714, 0.25, 0.4872], ["Se", "4c", 0.2746, 0.25, 0.2151]], "relaxed_in": "r²SCAN+rVV10", "starting_structure": "a calculated one from the Alexandria database"}, "values": {"band_gap_eV": 1.31, "gap_type": "indirect, but nearly direct", "valence_top_at": "near k = (0.2, 0, 0)", "conduction_bottom_at": "Γ", "least_direct_gap_eV": 1.32, "least_direct_gap_at": "near k = (0.2, 0, 0)", "band_gap_with_spin_orbit_eV": 1.27, "least_direct_gap_with_spin_orbit_eV": 1.29}, "ground_state": {"method": "r²SCAN+rVV10", "program": "dft", "energy_above_hull_meV_per_atom": 14, "band_gap_eV": 0.97, "band_gap_with_spin_orbit_eV": 0.94, "magnetic_order": "none"}, "notes_on_the_results": {"notes": ["At their nearest, the two edges' k-points lie 0.13 Å⁻¹ apart."]}, "run_times": {"this_property": ["HSE06 single point with band energies (20 atoms, 32 k-points, bands at 4 k-points): 40 s on 32 vCPUs (AMD EPYC).", "HSE06 single point with band energies (20 atoms, 10 k-points, bands at 1 k-point): 19 s on 16 vCPUs (AMD EPYC).", "HSE06+SOC single point with band energies (20 atoms, 10 k-points, bands at 1 k-point): 2.1 min on 32 vCPUs (AMD EPYC).", "Together these used 94 vCPU-minutes."]}}